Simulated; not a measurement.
{"formula": "BaPd2GeAs", "space_group": "I4/mmm", "property": "orbital make-up of the electronic states", "method": {"name": "r²SCAN, with Löwdin's projections of the states", "program": "our DFT code", "known_error": "In our tests on 61 crystals, our DFT code and VASP agreed within 0.05 eV on a centre and 1 point on a share nine times in ten, but another choice of orbitals often changes a share by 10 to 60% of itself, and typically moves a centre by 0.1 eV, or by 0.3 for an early metal's d and 0.7 for a metal's p."}, "notes": ["Our DFT code projects the states on free atoms' orbitals, made orthogonal by Löwdin's method, and our own script averages over energy, so counts and shares are approximate.", "A shell's centre is the mean energy of the middle 80% of its filled states, over all its element's atoms, and its marks are the means around their 10% and 90% points. Its count includes its share of the bonds, so a formally empty shell has one too.", "Energies are from the Fermi level, and states are counted down to −12 eV, or −17 for Ba 5p, Ge 4s, Ge 4p, As 4s and As 4p. A shell may have gaps between its marks, so its centre is a mean and needn't be a level. Weight in a distant band can pull a mark far out, and the centre too.", "Densities of states are of both spins, and are converged to about 5%, except beside narrow peaks and in dips. Those at the Fermi level are averaged over about 0.1 eV, so beside a steep edge they take in its tail.", "The rest of the states lies in shells that aren't named, such as most elements' outer s, or in no orbital, as between the atoms. Most metals' empty p shells aren't projected on, so their neighbours' counts and shares take in part of that weight.", "The empty d shell of Ba is projected on for the shares, and not for the counts.", "The d shell of Ba is wide enough to take in part of the neighbours' states, so its weight at the Fermi level can be too high.", "These states are calculated without spin–orbit coupling, which would split Ba 5p."], "values": {"filled_shells": {"Ba 5p": {"electrons_per_atom": 6.0, "centre_eV": -13.18, "lower_mark_eV": -13.5, "upper_mark_eV": -11.5}, "Pd 4d": {"electrons_per_atom": 9.3, "centre_eV": -3.08, "lower_mark_eV": -4.6, "upper_mark_eV": -1.5}, "Ge 4s": {"electrons_per_atom": 1.6, "centre_eV": -8.35, "lower_mark_eV": -10.2, "upper_mark_eV": -2.1}, "Ge 4p": {"electrons_per_atom": 2.9, "centre_eV": -2.88, "lower_mark_eV": -6.6, "upper_mark_eV": -0.4}, "As 4s": {"electrons_per_atom": 1.7, "centre_eV": -11.06, "lower_mark_eV": -13.1, "upper_mark_eV": -6.2}, "As 4p": {"electrons_per_atom": 3.9, "centre_eV": -3.24, "lower_mark_eV": -5.9, "upper_mark_eV": -0.6}}, "states_at_the_fermi_level_per_eV_per_atom": 0.38, "mean_states_per_eV_per_atom_in_ranges_from_the_fermi_level": {"−1.5 to 0 eV": 0.57, "−0.3 to 0 eV": 0.39, "0 to 0.3 eV": 0.38, "0 to 1.5 eV": 0.29}, "shares_at_the_fermi_level_percent": {"Ge 4p": 29, "Pd 4d": 26, "As 4p": 18, "Ba 5d": 17, "Ge 4s": 3, "As 4s": 1, "the rest": 6}, "states_at_the_fermi_level_per_eV_per_atom_of_its_element": {"Ba 5d": 0.32, "Pd 4d": 0.24, "Ge 4s": 0.062, "Ge 4p": 0.54, "As 4s": 0.019, "As 4p": 0.35}}, "structure": {"cell": {"a": 4.447, "c": 21.308}, "sites": [["Ba", "4e", 0, 0, 0.1221], ["Pd", "4c", 0, 0.5, 0], ["Pd", "4e", 0, 0, 0.3087], ["Ge", "4d", 0, 0.5, 0.25], ["As", "4e", 0, 0, 0.4342]], "relaxed_in": "r²SCAN", "starting_structure": "a calculated one, made by putting other elements into a structure from the Materials Project or the Crystallography Open Database and relaxing it with the learned potential PET-OMat"}, "ground_state": {"method": "r²SCAN", "program": "our DFT code", "energy_above_hull_meV_per_atom": 53, "magnetic_order": "none"}, "notes_on_the_results": {"notes": ["Within 1.5 eV of the Fermi level the density of states, per eV and atom and averaged over about 0.1 eV, is highest (0.81) at −0.85 eV. Within 1.5 eV of the Fermi level it is lowest (0.20) at +1.10 eV."]}, "run_times": {"this_property": ["Our DFT code, r²SCAN single point with density of states, 2 runs (10 atoms, 8×8×8 k-mesh, 15×15×15 k-mesh for the density of states): 32 to 33 s each on 16 vCPUs (AMD EPYC).", "Of these, the runs added for the analysis of the shells (methods run: r²SCAN) used 8.5 vCPU-minutes.", "Of these, the runs added for the analysis of the Fermi level (methods run: r²SCAN) used 8.8 vCPU-minutes.", "A calculation may also rest on runs that weren't added for it."]}}